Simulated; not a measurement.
{"formula": "Na5Co3F14", "space_group": "P2_1/c", "property": "orbital make-up of the electronic states", "method": {"name": "r²SCAN+U (U = 2.3 eV on Co), with Löwdin's projections of the states", "program": "our DFT code", "known_error": "In our tests on eleven compounds of Cr to Ni, VASP's U, which acts on other orbitals than our DFT code's, gave the d states 1 to 9 points more of the valence edge, in one made the lowest empty state another band's, and moved the d states' centre up by up to 0.4 eV and the anion's p down by up to 0.6 in the five where those were compared, while another choice of orbitals often changes a share by 10 to 60% of itself."}, "notes": ["Our DFT code projects the states on free atoms' orbitals, made orthogonal by Löwdin's method, and our own script averages over energy, so counts and shares are approximate.", "A shell's centre is the mean energy of the middle 80% of its filled states, over all its element's atoms, and its marks are the means around their 10% and 90% points. Its count includes its share of the bonds, so a formally empty shell has one too.", "What a shell has below the lowest energy that is counted, as in the 2s bands of N, O and F, is left out, so its count can be short.", "Energies are from the valence-band top, and states are counted down to −12 eV. A shell may have gaps between its marks, so its centre is a mean and needn't be a level. Weight in a distant band can pull a mark far out, and the centre too.", "The U lowers the filled states of the shell that it acts on and raises the empty ones, so these figures depend on its size.", "The shares of the highest filled and the lowest empty state are means over any states that are degenerate with them. Those within 0.3 eV can differ, since a flatter band nearby can outweigh that state.", "The rest of the states lies in shells that aren't named, such as most elements' outer s, or in no orbital, as between the atoms. Most metals' empty p shells aren't projected on, so their neighbours' counts and shares take in part of that weight.", "The remaining notes are on the crystal's structure and ground state.", "In our tests on five chlorides and bromides, the gap in r²SCAN with a U was up to 1.5 eV too narrow. We have tested no fluoride, whose gap may be several eV too narrow.", "r²SCAN+U can choose the wrong magnetic order, or give one to a crystal that really has none.", "With a U, an order of the d orbitals can distort a crystal far more than it really does."], "caution": "The crystal's structure or ground state is in some doubt; see the notes after the results.", "structure": {"cell": {"a": 7.352, "b": 7.282, "c": 12.51, "beta": 125.81}, "sites": [["Na", "2a", 0, 0, 0], ["Na", "4e", 0.0017, 0.1907, 0.75], ["Na", "4e", 0.4642, 0.7348, 0.2221], ["Co", "2b", 0.5, 0, 0], ["Co", "2c", 0, 0, 0.5], ["Co", "2d", 0.5, 0, 0.5], ["F", "4e", 0.0795, 0.7202, 0.1062], ["F", "4e", 0.1879, 0.1472, 0.646], ["F", "4e", 0.1881, 0.5642, 0.3725], ["F", "4e", 0.2295, 0.5721, 0.978], ["F", "4e", 0.3702, 0.5618, 0.8272], ["F", "4e", 0.3912, 0.2486, 0.4339], ["F", "4e", 0.4195, 0.0194, 0.1168]], "relaxed_in": "r²SCAN+U (U = 2.3 eV on Co)", "starting_structure": "a calculated one from the Materials Cloud three-dimensional crystals database, as copied in the data set Massive Atomic Diversity"}, "values": {"filled_shells": {"Co 3d": {"electrons_per_atom": 6.6, "centre_eV": -4.38, "lower_mark_eV": -6.5, "upper_mark_eV": -0.6}, "F 2p": {"electrons_per_atom": 5.7, "centre_eV": -2.14, "lower_mark_eV": -4.3, "upper_mark_eV": -0.8}}, "shares_within_0.3_eV_of_the_valence_band_top_percent": {"F 2p": 62, "Co 3d": 37, "the rest": 1}, "shares_within_0.3_eV_of_the_conduction_band_bottom_percent": {"Co 3d": 88, "F 2p": 12, "the rest": 1}, "shares_of_the_highest_filled_state_percent": {"F 2p": 76, "Co 3d": 23, "the rest": 1}, "shares_of_the_lowest_empty_state_percent": {"Co 3d": 88, "F 2p": 12, "the rest": 1}, "other_spins_edge_below_the_valence_band_top_eV": 0.13, "other_spins_edge_above_the_conduction_band_bottom_eV": 0.13, "top_and_bottom_have_opposite_spins": false}, "ground_state": {"method": "r²SCAN+U", "program": "our DFT code", "energy_above_hull_meV_per_atom": 4, "magnetic_order": "ferrimagnetic"}, "notes_on_the_results": {"notes": ["The remaining notes are on the crystal's structure and ground state.", "The crystal's relaxation moved far from the starting structure.", "The crystal's relaxation began in space group P4/mnc with 44 atoms in the primitive cell, and didn't keep that symmetry.", "The electrons with a U may settle in several states, and this is the lowest that a search found in this cell."]}, "run_times": {"this_property": ["Our DFT code, r²SCAN+U single point with density of states (44 atoms, 48 k-points, 384-point k-mesh for the density of states, spin-polarised): 5.8 min on 16 vCPUs (AMD EPYC)."]}}